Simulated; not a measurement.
{"formula": "HfTi4Al", "space_group": "Cmmm", "property": "optical response and colour of a metal", "method": {"name": "r²SCAN", "program": "dft", "known_error": "In our tests on 21 metals, its reflectance near 633 nm missed the measured one by 4 percentage points in the median, but by 19 to 28 in copper, TiN and AuAl₂, and in an earlier test by 38 in VN."}, "notes": ["The spectrum is that of independent particles, without local fields or spin–orbit coupling. The free electrons' damping isn't calculated, but taken as 0.1 eV. The transitions between bands are smeared by 0.1 eV, and their lifetimes, which would smooth peaks and dips, are left out.", "A reflectance is a flat surface's at normal incidence, and the colour is that of its mirror reflection in daylight. They and ε are means over polarisations. The film is free-standing and has that mean ε, and the sunlight is AM1.5G. The sphere is far smaller than the wavelength, and a value for a range is a mean over photon energy. The dip is the lowest clear local minimum from 390 to 750 nm, and its place is only rough.", "These are the figures of the magnetic order that is given, and can change much with that order. The plasma energy and colour can be far off if the moments are false.", "The lowest plasmon is taken as the first energy at which ε₁ rises through zero with an ε₂ under 2, or under 5 if that zero is sharp. The strongest peak of energy loss can lie far higher. Over 8 eV ε₁ often grazes zero, so the plasmon can be many eV wide, and another zero could have counted. Its energy hasn't been tested against measurement."], "caution": "The crystal's structure or ground state is in some doubt; see the notes after the results.", "values": {"unscreened_plasma_energy_of_free_electrons_eV": 2.62, "least_unscreened_plasma_energy_over_polarisations_eV": 2.49, "polarisation_of_plasmon_and_onset": "none, as they are those of the mean ε", "lowest_plasmon_eV": 17.03, "interband_onset_eV": null, "reflectance_percent": {"450 nm": 53, "550 nm": 56, "633 nm": 58, "650 nm": 58}, "permittivity_at_633_nm": {"ε1": -3.2, "ε2": 22}, "dip_in_reflectance": {"wavelength_nm": 470, "reflectance_percent": 52}, "interband_ε2": {"0.5 eV": 72, "0.75 eV": 53, "1 eV": 55, "1.25 eV": 40, "1.5 eV": 31, "2 eV": 21, "3 eV": 18, "5 eV": 6.8}, "plasmonic_quality_−ε1/ε2_at_633_nm": 0.14, "colour_CIELAB": {"L*": 80, "a*": 0, "b*": 3, "C*": 3}, "sunlight_absorbed_by_an_opaque_piece_percent": 39, "daylight_through_a_10_nm_film_percent": 21, "width_of_hyperbolic_range_eV": 0.0, "absorption_of_a_small_sphere_in_water_um2_per_um3": {"400 to 700 nm": 13, "700 to 1350 nm": 4.1}, "mean_interband_ε2_from_800_to_2500_nm": 49}, "structure": {"cell": {"a": 4.161, "b": 12.388, "c": 4.125}, "sites": [["Hf", "2a", 0, 0, 0], ["Ti", "4i", 0, 0.3297, 0], ["Ti", "4j", 0, 0.1676, 0.5], ["Al", "2c", 0.5, 0, 0.5]], "relaxed_in": "r²SCAN", "starting_structure": "a calculated one from the Alexandria database"}, "ground_state": {"method": "r²SCAN", "program": "dft", "energy_above_hull_meV_per_atom": 68, "magnetic_order": "antiferromagnetic", "kind_of_order_is_decided_in_this_method": false}, "notes_on_the_results": {"notes": ["The free electrons' plasma energy is 2.62 eV (2.6 along a, 2.8 along b and 2.5 along c). The mean ε₁ first rises through zero at 0.53 eV, but with an ε₂ of 73 that is too damped to count as a plasmon. The lowest zero that is sharp, or has little loss, is the plasmon at 17.03 eV.", "The mean ε₂ of the transitions between bands is already over 1 at 0.3 eV, the lowest energy that is looked at, so no onset is given. A clear window, in which it stays under 1 just above the plasmon, is looked for only where the plasmon lies under 5 eV.", "At 633 nm, by axis, ε is −4.8 + 22i along a, 1.5 + 19i along b and −6.1 + 24i along c. Depending on the polarisation, it reflects 60% along a, 51% along b and 62% along c, a contrast of 10 points by the unrounded values.", "The absorption of a small sphere of it in water has no strong, clear peak between 0.5 and 5 eV, but rises to 78 μm² per μm³ by 5 eV. The sphere's plasmon needs ε₁ near −3.5 and a small ε₂.", "From 1.91 eV to 2.33 eV, ε₁ is negative for one polarisation and positive for another, and that is the widest of several such stretches. But to count as hyperbolic it has to be larger in size than ε₂ in both, and no such range is 0.05 eV wide. Within that stretch it comes nearest at 2.12 eV, where ε is −4.1 + 22i along a, 4.2 + 22i along b and −4.6 + 19i along c.", "The remaining notes are on the crystal's structure and ground state.", "The magnetic order is undecided, since the lowest states are too close to rank with confidence. DFT often gives a metal weak moments that the real one lacks, so this one's may not be real."]}, "run_times": {"this_property": ["r²SCAN single point with independent-particle optics (6 atoms, 768 k-points, 97 bands, k·p interpolation between the k-points, spin-polarised): 3.1 min on 4 vCPUs (AMD EPYC)."]}}